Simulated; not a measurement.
{"material": "amorphous Si₇₁Ta₂₉ oxide", "family": "silicate, aluminate and oxynitride glasses", "design": {"Al": 0, "Mg": 0, "Sr": 0, "La": 0, "Y": 0, "Sc": 0, "Ta": 29, "Ti": 0, "nitrogen": 0}, "nominal_atomic_percent": {"Si": 22.58, "Ta": 9.22, "O": 68.2}, "method": "A learned potential (a NEP fitted to r²SCAN) cooled 16 melts of about 400 atoms from 3881 K at 7 K/ps in LAMMPS. Anions were kept from pairing in the melts, and any percentage of N in the name is of the anions. The densities and neighbours are the potential's, at 300 K, over the 16 that stayed amorphous. The mean coordination counts the anions around a cation, which lie within 2.1 Å of Si and 2.6 Å of Ta. The neighbours are counted in the same way. The rest are means over small cells, which the potential quenched faster. r²SCAN in the DFT code relaxed the atoms without spin, in a cell whose volume the potential had set, and HSE06 was run on the result. A gap lies between a cell's highest filled and lowest empty levels at Γ, so tail and defect states count. The formation energy is from the elements' crystals and O₂ and N₂ molecules, with no correction. The quench is many orders of magnitude faster than any real melt's, and the glass has no hydrogen or pores, so a deposited film may be denser or lighter. This composition may crystallise or unmix when it is really melted.", "check_against_measurements": {"summary": "This method's density was compared with 56 measurements on bulk silicate, aluminate and oxynitride glasses, of which 23 were new after the potential's last refit. It was 4% low on average and 11% low at worst, in the only glass with Ta, and a change between two glasses was off by 3.7% (root mean square). Only one glass had Ti, and every one with nitrogen also had Mg, Sr, Sc, Y or La. The number density is the same quantity over the known mean mass, so it has the same errors. No deposited film was compared, and nor was any gap, formation energy or coordination number.", "properties": {"density": {"bar": "met", "least_change_taken_as_resolved": "8%"}, "number density": {"bar": "met", "least_change_taken_as_resolved": "8%"}}}, "density_g_per_cm3": {"mean": 3.546, "standard_error": 0.018}, "atoms_per_nm3": {"mean": 62.949, "standard_error": 0.298}, "mean_coordination": {"mean": 4.327, "standard_error": 0.005}, "formation_energy_ev_per_atom": {"mean": -2.922, "standard_error": 0.006}, "r2scan_gap_ev": {"mean": 4.18, "standard_error": 0.038}, "hse06_gap_ev": {"mean": 5.338, "standard_error": 0.046}, "each_glass_density_g_per_cm3": [3.583, 3.505, 3.416, 3.51, 3.619, 3.561, 3.584, 3.417, 3.614, 3.538, 3.54, 3.578, 3.564, 3.591, 3.656, 3.452], "neighbours": {"Si": {"O": {"number": 4.001, "distance_angstrom": 1.624}}, "Ta": {"O": {"number": 5.127, "distance_angstrom": 1.948}}}, "small_cells": {"asked": 6, "relaxed": 6, "with_hse06": 6, "whose_relaxation_ended_early": 0, "with_crystalline_order": 0}, "run_times": ["a learned potential's quench at 7 K/ps in LAMMPS, 4 melts to a run, 4 runs (396 to 403 atoms): 2,862 to 4,433 s each on 4 vCPUs (AMD EPYC, Intel Xeon).", "a learned potential's quench of 6 small cells in LAMMPS (82 atoms): 185 s on 4 vCPUs (Intel Xeon).", "r²SCAN relaxation, 6 runs (78 to 82 atoms): 28 to 66 s each on 16 vCPUs (AMD EPYC, Intel Xeon).", "r²SCAN single point, 6 runs (78 to 82 atoms): 5 to 11 s each on 16 vCPUs (AMD EPYC, Intel Xeon).", "HSE06 single point, 6 runs (78 to 82 atoms): 15 to 26 s each on 16 vCPUs (AMD EPYC, Intel Xeon)."]}